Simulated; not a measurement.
{"formula": "PdV2Te6", "space_group": "C2/m", "property": "orbital make-up of the electronic states", "method": {"name": "r²SCAN+rVV10, with Löwdin's projections of the states", "program": "our DFT code", "known_error": "In our tests on 61 crystals, our DFT code and VASP agreed within 0.05 eV on a centre and 1 point on a share nine times in ten, but another choice of orbitals often changes a share by 10 to 60% of itself, and typically moves a centre by 0.1 eV, or by 0.3 for an early metal's d and 0.7 for a metal's p."}, "notes": ["Our DFT code projects the states on free atoms' orbitals, made orthogonal by Löwdin's method, and our own script averages over energy, so counts and shares are approximate.", "A shell's centre is the mean energy of the middle 80% of its filled states, over all its element's atoms, and its marks are the means around their 10% and 90% points. Its count includes its share of the bonds, so a formally empty shell has one too.", "Energies are from the Fermi level, and states are counted down to −12 eV, or −17 for V 3d, Te 5s and Te 5p. A shell may have gaps between its marks, so its centre is a mean and needn't be a level. Weight in a distant band can pull a mark far out, and the centre too.", "Densities of states are of both spins, and are converged to about 5%, except beside narrow peaks and in dips. Those at the Fermi level are averaged over about 0.1 eV, so beside a steep edge they take in its tail.", "The rest of the states lies in shells that aren't named, such as most elements' outer s, or in no orbital, as between the atoms. Most metals' empty p shells aren't projected on, so their neighbours' counts and shares take in part of that weight.", "These states are calculated without spin–orbit coupling, which would split Te 5p.", "The remaining notes are on the crystal's structure and ground state.", "r²SCAN+rVV10 can give a metal moments that are too large, or that the real one lacks, and can choose the wrong order."], "values": {"filled_shells": {"Pd 4d": {"electrons_per_atom": 9.1, "centre_eV": -3.83, "lower_mark_eV": -5.1, "upper_mark_eV": -2.1}, "V 3d": {"electrons_per_atom": 3.9, "centre_eV": -1.49, "lower_mark_eV": -4.1, "upper_mark_eV": -0.2}, "Te 5s": {"electrons_per_atom": 1.9, "centre_eV": -11.19, "lower_mark_eV": -12.2, "upper_mark_eV": -7.8}, "Te 5p": {"electrons_per_atom": 4.2, "centre_eV": -2.8, "lower_mark_eV": -5.0, "upper_mark_eV": -0.8}}, "states_at_the_fermi_level_per_eV_per_atom": 0.63, "mean_states_per_eV_per_atom_in_ranges_from_the_fermi_level": {"−1.5 to 0 eV": 0.82, "−0.3 to 0 eV": 0.67, "0 to 0.3 eV": 0.41, "0 to 1.5 eV": 0.52}, "shares_at_the_fermi_level_percent": {"V 3d": 60, "Te 5p": 35, "Pd 4d": 2, "Te 5s": 1, "the rest": 2}, "states_at_the_fermi_level_per_eV_per_atom_of_its_element": {"Pd 4d": 0.088, "V 3d": 1.72, "Te 5s": 0.01, "Te 5p": 0.33}}, "structure": {"cell": {"a": 13.954, "b": 3.832, "c": 8.969, "beta": 102.98}, "sites": [["Pd", "2a", 0, 0, 0], ["V", "4i", 0.3142, 0, 0.6375], ["Te", "4i", 0.0416, 0, 0.3099], ["Te", "4i", 0.3204, 0, 0.3452], ["Te", "4i", 0.361, 0, 0.9504]], "relaxed_in": "r²SCAN+rVV10", "starting_structure": "a calculated one from the Alexandria database"}, "ground_state": {"method": "r²SCAN+rVV10", "program": "our DFT code", "energy_above_hull_meV_per_atom": 70, "magnetic_order": "antiferromagnetic"}, "notes_on_the_results": {"notes": ["Within 1.5 eV of the Fermi level the density of states, per eV and atom and averaged over about 0.1 eV, is highest (1.01) at −1.35 eV. Within 1.5 eV of the Fermi level it is lowest (0.29) at +0.35 eV."]}, "run_times": {"this_property": ["Our DFT code, r²SCAN+rVV10 single point with density of states (18 atoms, 10×10×10 k-mesh, 18×18×18 k-mesh for the density of states, spin-polarised): 10 min on 32 vCPUs (AMD EPYC)."]}}